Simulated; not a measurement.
{"material": "Fm-3m Cu(111) on R-3m PtCoO₂(0001)", "family": "joints between two conductors", "design": {"substrate": "PtCoO2", "film": "Cu", "fit": 1}, "method": "One abrupt interface between two stoichiometric slabs in vacuum, at 0 K, with the film strained to the substrate. Indices are on the axes of each space group's standard setting. Each crystal was relaxed beforehand in r²SCAN+rVV10 in VASP. The learned potential PET-MAD ranked its faces and endings, and with D3 chose the arrangement, and but for magnetic metals and some other magnets set the film's thinning and inner displacements and each slab's far face, which DFT holds as they are. r²SCAN+rVV10 in our DFT code (PAW, 480 eV, dipole correction) relaxed up to 6 Å on each side of the interface, and the same atoms of each slab alone, for up to three pairs of endings. The values are those of the pair with the highest work of separation less the cost of its two cuts, which is the potential's less what the bare slabs gain in DFT.", "check_against_measurements": {"summary": "The works were compared with published values for 30 pairs. The 6 pairs of solid elements, whose values rest on estimated surface energies, were 0.27 J/m² off (root mean square), but the 24 of a metal on a carbide, nitride or boride, mostly measured as liquid drops and then raised by 28% (the median by which the solid metals' calculated surface energies exceed their liquids' measured surface tensions), were 1.3 J/m² too high on average, and their differences hardly beat predicting none (1.15 against 1.26 J/m²). The work functions of 41 faces, nearly all of elements, were 0.31 eV off, and 0.11 eV too low on average. Works between other compounds, and the distance, are unchecked. About a fifth of the library was added after this comparison: most of its magnets, ordered alloys and semimetals, every crystal of over 24 atoms, and those with Pr, Nd or a noble gas.", "properties": {"work of separation": {"bar": "missed, with an error in a change of 1.18 J/m², against a bar of 0.45 and 1.44 for predicting no change", "least_change_taken_as_resolved": "1.45 J/m²"}, "contact potential": {"bar": "missed, with an error in a change of 0.41 eV, against a bar of 0.30 and 0.82 for predicting no change", "least_change_taken_as_resolved": "0.45 eV"}}}, "warnings": ["Nothing tests how far the two crystals would react in time, or whether this interface could be grown. Other faces, endings or oxygen contents can give very different values."], "substrate": {"formula": "PtCoO2", "space_group": "R-3m", "lattice_lengths_A": [2.815, 2.815, 17.819], "face": "(0001)", "cells_in_the_ending": 1, "outer_planes_before_relaxing": "Pt, O at 2.0 Å, Co at 3.0 Å", "on_the_relaxed_bare_face": "each element's outermost atom lies at a depth of 0.0 Å for Pt, 2.1 Å for O and 3.0 Å for Co", "bare_work_function_eV": 5.28}, "film": {"formula": "Cu", "space_group": "Fm-3m", "lattice_lengths_A": [3.569, 3.569, 3.569], "face": "(111)", "cells_in_the_ending": 1, "outer_planes_before_relaxing": "Cu, Cu at 2.1 Å", "note": "The lattice lengths are the unstrained crystal's, and the bare levels the strained film's.", "bare_work_function_eV": 5.0}, "fit": "9 cells of Cu(111) on 7 of PtCoO₂(0001), with [1-10] along [41-50], in 48.1 Å² and 110 atoms; the film is strained by −1.6% and −1.6% in the plane and +1.1% along its normal", "values": {"work_of_separation_J_per_m2": 5.0, "shortest_distance_across_A": 2.4, "contact_potential_eV": -0.28}, "standard_errors": {}, "definitions": {"work_of_separation_J_per_m2": "The energy to part the interface into two relaxed slabs, with the film still strained.", "shortest_distance_across_A": "The shortest distance between an atom of the substrate and one of the film.", "contact_potential_eV": "The film's work function less the substrate's, on the bare faces that join."}, "search": ["the learned potential PET-MAD, with D3's dispersion, relaxed 32 placings of 2 pairs of endings, and has a work of separation of 4.99 J/m² for this one", "PtCoO₂ ends, before relaxing and in one cell of its face, in Pt, O at 2.0 Å, Co at 3.0 Å"], "other_endings": [], "bonding": "shortest distance across 2.40 Å (Cu–Pt, the film's atom first); contacts within 1.17 times their covalent radii and 0.7 Å of both atoms' shortest: Cu–Pt 39.5 per nm² at 2.40–2.80 Å", "structure": {"cell_A": [[-1.408, 7.315, 0.0], [-5.631, -4.876, 0.0], [0.0, 0.0, 35.84]], "symbols": "O Co O Pt O Co O Pt O Co O Pt O Co O Pt O Co O Pt O Co O Pt O Co O Pt O Co O Pt O Co O Pt O Co O Pt O Co O Pt O Co O Pt O Co O Pt O Co O Pt Cu Cu Cu Cu Cu Cu Cu Cu Cu Cu Cu Cu Cu Cu Cu Cu Cu Cu Cu Cu Cu Cu Cu Cu Cu Cu Cu Cu Cu Cu Cu Cu Cu Cu Cu Cu Cu Cu Cu Cu Cu Cu Cu Cu Cu Cu Cu Cu Cu Cu Cu Cu Cu Cu", "substrate_atoms": 56, "positions_from_the_learned_potential_A": [[-2.81, -1.63, 6.74], [-4.22, -0.81, 7.61], [-5.63, -0.0, 8.6], [-5.63, -0.0, 10.57], [-5.63, 0.0, 12.58], [-2.82, -1.62, 13.54], [-4.22, -0.81, 14.49], [-4.14, -0.85, 16.6], [-4.22, 0.81, 6.74], [-5.63, 1.62, 7.61], [-7.04, 2.44, 8.6], [-1.41, 7.31, 10.57], [-5.63, -4.87, 12.58], [-4.22, 0.81, 13.54], [-5.63, 1.62, 14.49], [-5.62, 1.53, 16.59], [-1.41, 0.81, 6.74], [-2.81, 1.62, 7.61], [-4.22, 2.44, 8.6], [-4.22, 2.44, 10.57], [-4.23, 2.44, 12.58], [-1.41, 0.82, 13.54], [-2.82, 1.63, 14.48], [-2.82, 1.63, 16.6], [-2.81, 3.25, 6.74], [-4.22, 4.06, 7.61], [-4.22, -2.44, 8.6], [-4.22, -2.44, 10.57], [-4.22, -2.44, 12.58], [-2.82, 3.25, 13.54], [-4.23, 4.06, 14.49], [-4.3, 4.01, 16.6], [-5.63, 3.25, 6.74], [-5.63, -3.25, 7.61], [-1.41, 2.44, 8.6], [-1.41, 2.44, 10.57], [-1.41, 2.44, 12.58], [-5.63, 3.25, 13.54], [-5.63, -3.24, 14.49], [-5.65, -3.16, 16.6], [-5.63, -1.63, 6.74], [-1.41, 4.06, 7.61], [-2.81, 4.87, 8.6], [-2.82, 4.88, 10.57], [-2.82, 4.88, 12.58], [-5.63, -1.62, 13.54], [-1.42, 4.07, 14.49], [-1.51, 4.1, 16.59], [-1.41, 5.69, 6.74], [-1.41, -0.81, 7.61], [-2.81, -0.0, 8.6], [-2.82, -0.0, 10.57], [-2.81, 0.0, 12.58], [-1.41, 5.69, 13.54], [-1.4, -0.8, 14.49], [-1.33, -0.74, 16.59], [-1.41, 1.89, 29.1], [-2.35, 2.97, 27.05], [-2.81, 1.62, 25.0], [-1.4, 1.89, 22.95], [-2.32, 2.99, 20.93], [-2.81, 1.62, 19.02], [-1.88, 4.32, 29.1], [-2.82, 5.41, 27.05], [-3.28, 4.06, 25.0], [-1.88, 4.34, 22.95], [-2.8, 5.43, 20.84], [-3.18, 4.05, 18.81], [-0.94, -0.55, 29.1], [-1.88, 0.53, 27.05], [-2.34, -0.82, 25.0], [-0.93, -0.55, 22.95], [-1.87, 0.51, 20.94], [-2.43, -0.82, 18.81], [-5.16, -1.37, 29.1], [-6.1, -0.28, 27.05], [-0.94, 3.25, 25.0], [-5.17, -1.36, 22.92], [-6.11, -0.27, 20.84], [-0.88, 3.17, 18.81], [-5.63, 1.07, 29.1], [-6.57, 2.16, 27.05], [-1.41, 5.68, 25.0], [-5.64, 1.07, 22.95], [-6.55, 2.15, 20.84], [-1.4, 5.69, 18.7], [-4.7, -3.8, 29.1], [-5.63, -2.72, 27.05], [-0.47, 0.81, 25.0], [-4.68, -3.8, 22.92], [-5.62, -2.74, 20.85], [-0.53, 0.73, 18.81], [-3.29, 0.26, 29.1], [-4.23, 1.34, 27.05], [-4.69, -0.0, 25.0], [-3.29, 0.26, 22.95], [-4.24, 1.36, 20.93], [-4.72, 0.09, 18.81], [-3.76, 2.7, 29.1], [-4.7, 3.78, 27.05], [-5.16, 2.43, 25.0], [-3.75, 2.71, 22.95], [-4.67, 3.81, 20.85], [-5.11, 2.52, 18.81], [-2.82, -2.18, 29.1], [-3.76, -1.1, 27.05], [-4.22, -2.44, 25.0], [-2.81, -2.16, 22.92], [-3.78, -1.08, 20.85], [-4.22, -2.44, 18.71]], "relaxed_positions_A": [[-2.81, -1.63, 6.74], [-4.22, -0.81, 7.61], [-5.63, -0.0, 8.6], [-5.63, -0.0, 10.57], [-5.63, -0.0, 12.58], [-2.82, -1.63, 13.55], [-4.22, -0.82, 14.51], [-4.15, -0.85, 16.62], [-4.22, 0.81, 6.74], [-5.63, 1.62, 7.61], [-7.04, 2.44, 8.6], [-1.41, 7.31, 10.57], [-5.63, -4.88, 12.58], [-4.22, 0.81, 13.55], [-5.63, 1.62, 14.5], [-5.63, 1.55, 16.62], [-1.41, 0.81, 6.74], [-2.81, 1.62, 7.61], [-4.22, 2.44, 8.6], [-4.22, 2.44, 10.57], [-4.23, 2.44, 12.58], [-1.41, 0.81, 13.55], [-2.82, 1.62, 14.49], [-2.82, 1.62, 16.64], [-2.81, 3.25, 6.74], [-4.22, 4.06, 7.61], [-4.22, -2.44, 8.6], [-4.22, -2.44, 10.57], [-4.22, -2.44, 12.58], [-2.82, 3.25, 13.55], [-4.23, 4.06, 14.51], [-4.29, 4.01, 16.62], [-5.63, 3.25, 6.74], [-5.63, -3.25, 7.61], [-1.41, 2.44, 8.6], [-1.41, 2.44, 10.57], [-1.41, 2.44, 12.58], [-5.63, 3.25, 13.55], [-5.63, -3.25, 14.51], [-5.64, -3.17, 16.62], [-5.63, -1.63, 6.74], [-1.41, 4.06, 7.61], [-2.81, 4.87, 8.6], [-2.82, 4.88, 10.57], [-2.82, 4.88, 12.58], [-5.63, -1.63, 13.55], [-1.42, 4.06, 14.5], [-1.48, 4.1, 16.62], [-1.41, 5.69, 6.74], [-1.41, -0.81, 7.61], [-2.81, -0.0, 8.6], [-2.82, -0.0, 10.57], [-2.82, -0.0, 12.58], [-1.41, 5.69, 13.54], [-1.41, -0.81, 14.5], [-1.35, -0.77, 16.62], [-1.41, 1.88, 29.17], [-2.35, 2.96, 27.12], [-2.81, 1.62, 25.06], [-1.4, 1.9, 23.0], [-2.33, 2.99, 20.97], [-2.81, 1.62, 19.04], [-1.88, 4.32, 29.17], [-2.82, 5.4, 27.12], [-3.28, 4.06, 25.06], [-1.88, 4.34, 22.99], [-2.81, 5.44, 20.89], [-3.18, 4.06, 18.83], [-0.94, -0.56, 29.17], [-1.88, 0.53, 27.12], [-2.35, -0.82, 25.06], [-0.93, -0.55, 22.99], [-1.87, 0.52, 20.97], [-2.44, -0.81, 18.83], [-5.17, -1.37, 29.17], [-6.1, -0.29, 27.12], [-0.94, 3.24, 25.06], [-5.16, -1.36, 22.97], [-6.12, -0.28, 20.88], [-0.89, 3.16, 18.83], [-5.64, 1.07, 29.17], [-6.57, 2.15, 27.12], [-1.41, 5.68, 25.06], [-5.64, 1.08, 22.99], [-6.55, 2.15, 20.89], [-1.41, 5.69, 18.73], [-4.7, -3.81, 29.17], [-5.64, -2.72, 27.12], [-0.47, 0.8, 25.06], [-4.68, -3.8, 22.97], [-5.62, -2.74, 20.88], [-0.52, 0.72, 18.83], [-3.29, 0.26, 29.17], [-4.23, 1.34, 27.12], [-4.69, -0.01, 25.06], [-3.29, 0.26, 23.0], [-4.24, 1.36, 20.97], [-4.74, 0.09, 18.83], [-3.76, 2.69, 29.17], [-4.7, 3.78, 27.12], [-5.16, 2.43, 25.06], [-3.75, 2.71, 23.0], [-4.67, 3.81, 20.88], [-5.11, 2.52, 18.83], [-2.82, -2.18, 29.17], [-3.76, -1.1, 27.12], [-4.22, -2.45, 25.06], [-2.81, -2.16, 22.97], [-3.78, -1.08, 20.88], [-4.22, -2.44, 18.74]], "largest_force_eV_per_A": 0.008}, "run_times": ["structure search with the learned potential PET-MAD and D3 (110 atoms): 189 s on 16 vCPUs (AMD EPYC).", "r²SCAN+rVV10 relaxation of a slab in our DFT code, 3 runs (54 to 110 atoms): 100 to 721 s each on 16 vCPUs (AMD EPYC, Intel Xeon).", "r²SCAN+rVV10 single point of a slab in our DFT code, 3 runs (54 to 110 atoms): 96 to 405 s each on 16 vCPUs (AMD EPYC, Intel Xeon)."]}